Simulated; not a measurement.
{"formula": "CaNi4P2", "space_group": "R-3m", "property": "plasma frequency and Fermi velocity", "method": {"name": "r²SCAN", "program": "The DFT code and BoltzTraP2 26.3.1", "known_error": "In our tests on 28 metals, its plasma frequencies missed the measured ones by 13% in the median and were mostly too high, most of all in the magnets Fe and FeSn, at 1.7 and 2.6 times the measured."}, "notes": ["BoltzTraP2 interpolated the bands from 598 irreducible k-points. The sums over the Fermi surface are at 300 K, without spin–orbit coupling. The plasma frequency is Drude's, unscreened. All electrons are taken to have one mean free path λ, which isn't calculated. Correlations that make electrons heavier are left out.", "These are the figures of the magnetic order that is given, and can change much with that order."], "caution": "The crystal's structure or ground state is in some doubt; see the notes after the results.", "values": {"plasma_frequency_eV": 4.57, "rms_fermi_velocity_1e5_m_per_s": 4.58, "resistivity_times_mean_free_path_1e-16_ohm_m2": 11.9, "lowest_plasma_frequency_eV": 1.44, "highest_plasma_frequency_eV": 5.5, "resistivity_times_mean_free_path_along_best_axis_1e-16_ohm_m2": 8.42, "resistivity_times_mean_free_path_along_worst_axis_1e-16_ohm_m2": 73.5, "spin_polarisation_of_current_percent": 0}, "structure": {"cell": {"a": 3.838, "c": 22.387}, "sites": [["Ca", "3a", 0, 0, 0], ["Ni", "6c", 0, 0, 0.1417], ["Ni", "6c", 0, 0, 0.4313], ["P", "6c", 0, 0, 0.2413]], "relaxed_in": "r²SCAN", "starting_structure": "a calculated one from the Alexandria database"}, "ground_state": {"method": "r²SCAN", "program": "dft", "energy_above_hull_meV_per_atom": 72, "magnetic_order": "ferromagnetic", "kind_of_order_is_decided_in_this_method": false}, "notes_on_the_results": {"notes": ["The plasma frequency is 5.50 eV in the ab plane and 1.44 along c, with a root mean square of 4.57.", "The resistivity times λ is 8.42 × 10⁻¹⁶ Ω m² in the ab plane and 73.5 along c, with a harmonic mean of 11.9.", "The mean plasma frequency is 3.24 eV for the majority spin and 3.22 eV for the minority spin, which add in squares. In these sums the two spins have 0.25 and 0.27 states per eV and atom, with root-mean-square velocities of 4.68 and 4.49 × 10⁵ m/s. With one relaxation time, the current's spin polarisation is 0%.", "The remaining notes are on the crystal's structure and ground state.", "Another structure of this formula, one from OQMD in space group P4_2/mnm, lies 55 meV per atom below the crystal.", "The magnetic order is undecided, since the lowest states are too close to rank with confidence. DFT often gives a metal weak moments that the real one lacks, so this one's may not be real."]}, "run_times": {"this_property": ["r²SCAN single point with band energies, 5 runs (7 atoms, 1,350 k-points, spin-polarised): from 13 s to 36 s (both of those: bands at 320 k-points) on 16 vCPUs, summing to 1.9 min.", "BoltzTraP2, band interpolation and Boltzmann transport, 3 runs (7 atoms, 10 bands): from 7 s (98 irreducible k-points) to 9 s (598 irreducible k-points) on 4 vCPUs (AMD EPYC), summing to 23 s.", "Together these used 32 vCPU-minutes."]}}